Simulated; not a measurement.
{"material": "amorphous Ta₀.₉Si₀.₁O₂.₄₅ on 4H-SiC", "family": "amorphous insulators on GaN and silicon carbide", "design": {"channel": "4H-SiC", "host": "Ta", "guest": "Si", "share": 0.1, "nitrogen": 0}, "what": "one cell of amorphous Ta₀.₉Si₀.₁O₂.₄₅", "formula": "Ta26O71Si3", "method": "Quenched from the melt with the learned potential PET-MAD, which also gave the vibrations, and relaxed with its cell in r²SCAN (our DFT code). The gap with vibrations is from one snapshot, so its difference from the gap at rest is noisy. A gap is at Γ. It passes over one filled level for every 20 anions, and up to as many empty ones that are spread over fewer than ten atoms. The optical permittivity is from r²SCAN in VASP.", "check_against_measurements": {"summary": "Barriers for holes were compared with 18 photoemission values from three groups, mostly of simple oxides on GaN. A change of insulator within one group's values was 0.63 eV off, against 1.03 eV for predicting no change, but among the metal oxides alone it was hardly better than predicting no change. Barriers for electrons failed the same check (1.6 eV off, no better than no change), and oxynitrides, the interface's own dipole and the other properties are unchecked.", "properties": {"barrier for holes": {"bar": "missed, with an error in a change of 0.63 eV, where 0.5 was allowed and predicting no change gives 1.03", "least_change_taken_as_resolved": "0.65 eV"}}, "failed": {"barrier for electrons": "an error in a change of 1.63 eV, against a bar of 0.50 and 1.60 for predicting no change"}}, "known_limit": "Against 12 measured cases on GaN and SiC, ten of this method's conduction edges were within about 0.8 eV, as often high as low. MgO's was about 3 eV too low, and that of an oxide of Al and Ti 1.5 eV too high. So a change in the barrier for electrons between insulators was no better than predicting none.", "caveats": ["By our own rule, a cell is partly crystallised if its cations' strongest Bragg peak is over half a perfect crystal's. Glassy ones have 0.15 to 0.4 of it, and some lie between.", "The hybrid's gaps of these glasses can miss those of real films by about 2 eV either way. Silica's is 9.9 eV against a measured 8.9 (Afanas'ev and Stesmans, 2000), and MgO's barriers on GaN are 2.3 eV for holes and 0.1 for electrons, against a measured 1.2 and 2.8 (Supardan and colleagues, 2019)."], "quench_ps": 14.1, "partly_crystallised": false, "density_g_cm3": 6.04, "optical_permittivity_zz": 3.466, "gap_ev": {"r2scan": 4.043, "hse06": 5.11, "dielectric_dependent_pbe0": 6.24, "dielectric_dependent_pbe0_with_vibrations": 5.895}, "cations": {"Si": {"anions_around": 4.0, "median_bond_angstrom": 1.636}, "Ta": {"anions_around": 5.5, "median_bond_angstrom": 1.943}}, "largest_force_left_ev_angstrom": 0.042, "structure_from_learned_potential": {"lattice_angstrom": [[11.718, 0.0, 0.0], [0.0, 11.718, 0.0], [0.0, 0.0, 11.718]], "sites_fractional": [["O", 0.595, 0.2542, 0.2985], ["Ta", 0.2028, 0.2076, 0.2342], ["Ta", 0.6824, 0.0216, 0.8134], ["Ta", 0.7381, 0.7994, 0.2923], ["O", 0.4188, 0.9002, 0.9829], ["O", 0.8084, 0.4145, 0.2846], ["O", 0.3483, 0.4604, 0.3021], ["Ta", 0.012, 0.9596, 0.255], ["Ta", 0.7615, 0.7986, 0.0125], ["O", 0.7299, 0.6413, 0.9727], ["O", 0.1078, 0.6063, 0.105], ["O", 0.0764, 0.8485, 0.1703], ["Ta", 0.4777, 0.5655, 0.7019], ["Ta", 0.4072, 0.019, 0.0993], ["O", 0.8947, 0.5464, 0.7861], ["O", 0.7272, 0.8712, 0.8729], ["O", 0.9165, 0.7921, 0.0279], ["O", 0.2275, 0.04, 0.4986], ["Ta", 0.926, 0.8021, 0.5546], ["O", 0.1195, 0.488, 0.8445], ["Ta", 0.6122, 0.0845, 0.3205], ["Si", 0.357, 0.7713, 0.2836], ["O", 0.4495, 0.7034, 0.3604], ["O", 0.4332, 0.0509, 0.6126], ["O", 0.6046, 0.47, 0.1093], ["O", 0.801, 0.529, 0.523], ["O", 0.5318, 0.9583, 0.7971], ["O", 0.282, 0.0605, 0.1889], ["O", 0.7581, 0.1008, 0.2546], ["Ta", 0.7948, 0.0963, 0.0952], ["O", 0.2809, 0.451, 0.0464], ["O", 0.6333, 0.3851, 0.9129], ["Ta", 0.8645, 0.5351, 0.3773], ["O", 0.681, 0.7541, 0.1541], ["O", 0.0563, 0.8633, 0.6185], ["O", 0.3087, 0.8718, 0.622], ["O", 0.4077, 0.8567, 0.1853], ["Ta", 0.5987, 0.548, 0.9654], ["O", 0.4504, 0.0727, 0.3748], ["O", 0.7627, 0.1014, 0.9276], ["O", 0.1471, 0.3704, 0.2294], ["O", 0.8661, 0.896, 0.2716], ["Ta", 0.1125, 0.5777, 0.4962], ["O", 0.0835, 0.1103, 0.2811], ["O", 0.6326, 0.9189, 0.3215], ["O", 0.414, 0.2788, 0.5311], ["Ta", 0.3641, 0.1263, 0.492], ["O", 0.3208, 0.3404, 0.8648], ["O", 0.8075, 0.8954, 0.4896], ["Si", 0.7023, 0.9681, 0.547], ["O", 0.6772, 0.7064, 0.4119], ["O", 0.7576, 0.393, 0.6931], ["O", 0.1639, 0.5892, 0.3331], ["O", 0.5424, 0.0663, 0.1631], ["O", 0.943, 0.057, 0.1194], ["O", 0.2067, 0.4432, 0.5205], ["O", 0.6683, 0.0811, 0.4781], ["O", 0.0499, 0.9057, 0.4064], ["O", 0.3547, 0.2701, 0.1678], ["Ta", 0.3389, 0.3981, 0.4494], ["O", 0.6207, 0.1693, 0.763], ["O", 0.3168, 0.543, 0.7172], ["O", 0.1962, 0.7104, 0.5164], ["O", 0.2939, 0.6481, 0.9376], ["O", 0.6097, 0.5945, 0.5897], ["Ta", 0.3063, 0.2736, 0.0167], ["Ta", 0.0777, 0.741, 0.0293], ["Ta", 0.6332, 0.3282, 0.767], ["O", 0.0617, 0.588, 0.6543], ["O", 0.9687, 0.6808, 0.4641], ["Ta", 0.366, 0.7563, 0.0359], ["O", 0.4286, 0.5213, 0.52], ["O", 0.2749, 0.8455, 0.3644], ["Ta", 0.6728, 0.3638, 0.2131], ["O", 0.0478, 0.6906, 0.874], ["Ta", 0.5555, 0.6016, 0.4307], ["O", 0.5152, 0.3976, 0.6941], ["O", 0.8345, 0.7208, 0.6561], ["Ta", 0.1911, 0.8769, 0.5048], ["O", 0.756, 0.001, 0.6727], ["O", 0.1665, 0.2216, 0.0612], ["Ta", 0.2799, 0.4982, 0.8721], ["O", 0.0032, 0.4739, 0.4153], ["O", 0.7348, 0.948, 0.0821], ["O", 0.6037, 0.4859, 0.3418], ["O", 0.4692, 0.7314, 0.7095], ["O", 0.5049, 0.673, 0.021], ["O", 0.591, 0.886, 0.5683], ["Ta", 0.2168, 0.5117, 0.2041], ["O", 0.8481, 0.6605, 0.2817], ["O", 0.3877, 0.1332, 0.9848], ["O", 0.6439, 0.5754, 0.788], ["Ta", 0.7694, 0.5628, 0.6818], ["Ta", 0.4631, 0.8911, 0.6676], ["Si", 0.0303, 0.5804, 0.7898], ["O", 0.4609, 0.5282, 0.8679], ["O", 0.2096, 0.8249, 0.0096], ["O", 0.3135, 0.6769, 0.1844], ["O", 0.2689, 0.2451, 0.3826], ["O", 0.7418, 0.2628, 0.1103]]}, "structure_after_r2scan": {"lattice_angstrom": [[12.048, 0.038, -0.221], [0.038, 11.45, -0.173], [-0.221, -0.173, 11.813]], "sites_fractional": [["O", 0.5918, 0.2479, 0.3093], ["Ta", 0.2093, 0.2089, 0.2234], ["Ta", 0.6731, 0.014, 0.8162], ["Ta", 0.7517, 0.7948, 0.2939], ["O", 0.4188, 0.895, 0.9874], ["O", 0.782, 0.4288, 0.2956], ["O", 0.3382, 0.4724, 0.3043], ["Ta", 0.0074, 0.9722, 0.2477], ["Ta", 0.7635, 0.7904, 0.0122], ["O", 0.727, 0.6285, 0.9769], ["O", 0.1101, 0.6121, 0.0966], ["O", 0.065, 0.8632, 0.1542], ["Ta", 0.4865, 0.5642, 0.6984], ["Ta", 0.413, 0.0204, 0.1003], ["O", 0.9087, 0.5378, 0.7862], ["O", 0.7156, 0.8617, 0.8768], ["O", 0.9147, 0.7839, 0.0142], ["O", 0.233, 0.0506, 0.4978], ["Ta", 0.9183, 0.8047, 0.5779], ["O", 0.132, 0.4857, 0.8305], ["Ta", 0.612, 0.0762, 0.3285], ["Si", 0.3634, 0.777, 0.2882], ["O", 0.4608, 0.7161, 0.3663], ["O", 0.4397, 0.0533, 0.6036], ["O", 0.5873, 0.4642, 0.1114], ["O", 0.81, 0.5297, 0.5401], ["O", 0.5237, 0.9608, 0.7968], ["O", 0.2884, 0.0614, 0.1844], ["O", 0.7529, 0.0984, 0.2663], ["Ta", 0.7773, 0.0976, 0.107], ["O", 0.2794, 0.454, 0.0424], ["O", 0.6327, 0.3776, 0.9148], ["Ta", 0.8521, 0.549, 0.3853], ["O", 0.6958, 0.7443, 0.1565], ["O", 0.0527, 0.8807, 0.6066], ["O", 0.3076, 0.8759, 0.6185], ["O", 0.4106, 0.8601, 0.1912], ["Ta", 0.5951, 0.5409, 0.9694], ["O", 0.453, 0.0685, 0.3714], ["O", 0.7365, 0.0977, 0.9397], ["O", 0.1498, 0.3718, 0.2165], ["O", 0.8698, 0.9006, 0.2776], ["Ta", 0.1034, 0.5786, 0.4884], ["O", 0.0887, 0.1209, 0.2671], ["O", 0.6383, 0.907, 0.3254], ["O", 0.4101, 0.2854, 0.5316], ["Ta", 0.3679, 0.1299, 0.4848], ["O", 0.3307, 0.3368, 0.8633], ["O", 0.7992, 0.882, 0.4953], ["Si", 0.6967, 0.957, 0.554], ["O", 0.6992, 0.6729, 0.3978], ["O", 0.7626, 0.3861, 0.7012], ["O", 0.1461, 0.5893, 0.3256], ["O", 0.5502, 0.0601, 0.1653], ["O", 0.9259, 0.0731, 0.1249], ["O", 0.2063, 0.4504, 0.511], ["O", 0.667, 0.0734, 0.4864], ["O", 0.068, 0.9232, 0.3891], ["O", 0.3599, 0.2771, 0.1669], ["Ta", 0.3379, 0.4065, 0.4476], ["O", 0.628, 0.164, 0.7513], ["O", 0.3269, 0.536, 0.7109], ["O", 0.1813, 0.7166, 0.5093], ["O", 0.3016, 0.649, 0.931], ["O", 0.6158, 0.5951, 0.5899], ["Ta", 0.312, 0.2794, 0.0159], ["Ta", 0.079, 0.7463, 0.0213], ["Ta", 0.6381, 0.3256, 0.7656], ["O", 0.0615, 0.5897, 0.6477], ["O", 0.9562, 0.6915, 0.4752], ["Ta", 0.3674, 0.7519, 0.042], ["O", 0.4305, 0.5313, 0.5208], ["O", 0.2806, 0.8454, 0.37], ["Ta", 0.6527, 0.3652, 0.2243], ["O", 0.0572, 0.6942, 0.8643], ["Ta", 0.5573, 0.6044, 0.4349], ["O", 0.5232, 0.3932, 0.6869], ["O", 0.8393, 0.7232, 0.6818], ["Ta", 0.1872, 0.8855, 0.4986], ["O", 0.7533, 0.9839, 0.6812], ["O", 0.1784, 0.2184, 0.0516], ["Ta", 0.289, 0.4969, 0.8599], ["O", 0.988, 0.4782, 0.4138], ["O", 0.7361, 0.9393, 0.0877], ["O", 0.5738, 0.4761, 0.3461], ["O", 0.4699, 0.7312, 0.704], ["O", 0.5046, 0.6696, 0.0299], ["O", 0.5863, 0.8764, 0.5681], ["Ta", 0.2131, 0.5182, 0.2005], ["O", 0.8674, 0.6635, 0.2795], ["O", 0.3959, 0.1335, 0.988], ["O", 0.6451, 0.5692, 0.7878], ["Ta", 0.7763, 0.558, 0.6923], ["Ta", 0.4585, 0.8937, 0.6618], ["Si", 0.0388, 0.5775, 0.782], ["O", 0.4665, 0.5282, 0.8635], ["O", 0.2127, 0.8233, 0.0177], ["O", 0.3155, 0.6776, 0.1906], ["O", 0.2775, 0.2503, 0.3727], ["O", 0.7234, 0.2634, 0.1225]]}, "run_times": ["r²SCAN and HSE06 on the channel's crystal in our DFT code (8 atoms): 8 s on 16 vCPUs (Intel Xeon).", "melt, quench and vibrations of the glass with PET-MAD, 6 runs (100 atoms): 1,555 to 1,980 s each on 4 vCPUs (AMD EPYC).", "r²SCAN relaxation of the glass in our DFT code, 6 runs (100 atoms): 198 to 371 s each on 16 vCPUs (AMD EPYC, Intel Xeon).", "levels of the glass in our DFT code, once with HSE06 and twice with dielectric-dependent PBE0, 6 runs (100 atoms): 230 to 503 s each on 16 vCPUs (AMD EPYC, Intel Xeon).", "melt and quench of the insulator on the channel with PET-MAD, 10 runs (273 atoms): 655 to 1,589 s each on 16 vCPUs (AMD EPYC, Intel Xeon).", "r²SCAN relaxation of the stack in our DFT code, 10 runs (369 atoms): 170 to 363 s each on 16 vCPUs (AMD EPYC, Intel Xeon)."]}